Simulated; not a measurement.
{"formula": "Ni4SnAs3", "space_group": "Imm2", "property": "orbital make-up of the electronic states", "method": {"name": "r²SCAN, with Löwdin's projections of the states", "program": "our DFT code", "known_error": "In our tests on 61 crystals, our DFT code and VASP agreed within 0.05 eV on a centre and 1 point on a share nine times in ten, but another choice of orbitals often changes a share by 10 to 60% of itself, and typically moves a centre by 0.1 eV, or by 0.3 for an early metal's d and 0.7 for a metal's p."}, "notes": ["Our DFT code projects the states on free atoms' orbitals, made orthogonal by Löwdin's method, and our own script averages over energy, so counts and shares are approximate.", "A shell's centre is the mean energy of the middle 80% of its filled states, over all its element's atoms, and its marks are the means around their 10% and 90% points. Its count includes its share of the bonds, so a formally empty shell has one too.", "Energies are from the Fermi level, and states are counted down to −12 eV, or −17 for Sn 5s, Sn 5p, As 4s and As 4p. A shell may have gaps between its marks, so its centre is a mean and needn't be a level. Weight in a distant band can pull a mark far out, and the centre too.", "Densities of states are of both spins, and are converged to about 5%, except beside narrow peaks and in dips. Those at the Fermi level are averaged over about 0.1 eV, so beside a steep edge they take in its tail.", "The rest of the states lies in shells that aren't named, such as most elements' outer s, or in no orbital, as between the atoms. Most metals' empty p shells aren't projected on, so their neighbours' counts and shares take in part of that weight.", "These states are calculated without spin–orbit coupling, which would split Sn 5p."], "values": {"filled_shells": {"Ni 3d": {"electrons_per_atom": 8.9, "centre_eV": -2.39, "lower_mark_eV": -4.2, "upper_mark_eV": -1.1}, "Sn 5s": {"electrons_per_atom": 1.5, "centre_eV": -7.83, "lower_mark_eV": -9.9, "upper_mark_eV": -3.3}, "Sn 5p": {"electrons_per_atom": 2.6, "centre_eV": -3.96, "lower_mark_eV": null, "upper_mark_eV": -1.2}, "As 4s": {"electrons_per_atom": 1.7, "centre_eV": -11.78, "lower_mark_eV": -13.3, "upper_mark_eV": -6.4}, "As 4p": {"electrons_per_atom": 3.7, "centre_eV": -4.34, "lower_mark_eV": -7.0, "upper_mark_eV": -1.2}}, "states_at_the_fermi_level_per_eV_per_atom": 0.41, "mean_states_per_eV_per_atom_in_ranges_from_the_fermi_level": {"−1.5 to 0 eV": 0.66, "−0.3 to 0 eV": 0.5, "0 to 0.3 eV": 0.41, "0 to 1.5 eV": 0.42}, "shares_at_the_fermi_level_percent": {"Ni 3d": 52, "As 4p": 29, "Sn 5p": 7, "As 4s": 5, "Sn 5s": 2, "the rest": 5}, "states_at_the_fermi_level_per_eV_per_atom_of_its_element": {"Ni 3d": 0.42, "Sn 5s": 0.08, "Sn 5p": 0.24, "As 4s": 0.055, "As 4p": 0.32}}, "structure": {"cell": {"a": 3.649, "b": 10.171, "c": 6.341}, "sites": [["Ni", "4d", 0, 0.124, 0], ["Ni", "4d", 0, 0.3661, 0.0488], ["Sn", "2a", 0, 0, 0.3594], ["As", "2b", 0, 0.5, 0.3512], ["As", "4d", 0, 0.2654, 0.6913]], "relaxed_in": "r²SCAN", "starting_structure": "a calculated one, made by putting other elements into a structure from the Materials Project or the Crystallography Open Database and relaxing it with the learned potential PET-OMat"}, "ground_state": {"method": "r²SCAN", "program": "our DFT code", "energy_above_hull_meV_per_atom": 11, "magnetic_order": "none"}, "notes_on_the_results": {"notes": ["Part of Sn 5p lies far down, among the s bands, which pull its lower mark down to −9.2 eV, so that isn't given as a value.", "Within 1.5 eV of the Fermi level the density of states, per eV and atom and averaged over about 0.1 eV, is highest (1.42) at the lower end of that range. Within 1.5 eV of the Fermi level it is lowest (0.41) at +1.45 eV."]}, "run_times": {"this_property": ["Our DFT code, r²SCAN single point with density of states (8 atoms, 11×11×11 k-mesh, 21×21×21 k-mesh for the density of states): 1.7 min on 16 vCPUs (AMD EPYC)."]}}